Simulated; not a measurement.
{"formula": "Ga2Te5", "space_group": "Cc", "property": "Raman spectrum", "method": {"name": "harmonic modes at Γ, from force constants by displacements in r²SCAN+rVV10, and Born charges and Raman tensors by perturbation theory in r²SCAN, with Placzek's formula for a powder's areas at 532 nm and 300 K, off resonance", "program": "The DFT code, with our own scripts for the modes, their symmetries and their areas", "known_error": "In our tests on 40 insulators, half of 110 measured Raman lines were met within 1.4%, and nine in ten within 7%; the line of largest area was the one that is measured strongest in 8 of 10 crystals (whose spectra we took from memory), and no efficiency was set against a measured one."}, "notes": ["Strongest means of largest area. Widths aren't calculated, and a narrow line may stand taller.", "Only a few kinds of bond are examined in naming a mode's motion, so it may also stretch others.", "Polar modes are given at their transverse frequencies, with only the Raman area that is scattered within about 15 cm⁻¹ of those. Their longitudinal and oblique waves scatter at other frequencies, and are left out of the lines, the total and the shares.", "Stability away from Γ wasn't calculated.", "The values leave out spin–orbit coupling.", "The remaining notes are on the crystal's structure and ground state.", "Without spin–orbit coupling, a narrow gap in r²SCAN+rVV10 of a compound of Sb, Te, Hg or Tl can be too wide as well as too narrow."], "caution": "Some of these results are doubtful; see the notes after them.", "values": {"lines_allowed_by_symmetry": 39, "strongest_line_cm-1": 116, "strongest_line_percent_of_area": 26, "strongest_line_efficiency_1e-9_per_cm_per_sr": 44000, "total_efficiency_1e-9_per_cm_per_sr": 170000, "lines": [{"frequency_cm-1": 17, "symmetry": "A″", "area_percent_of_strongest": null, "kinetic_energy_and_motion": "Te 79%, Ga 21%"}, {"frequency_cm-1": 21, "symmetry": "A′", "area_percent_of_strongest": null, "kinetic_energy_and_motion": "Te 80%, Ga 20%"}, {"frequency_cm-1": 36, "symmetry": "A″", "area_percent_of_strongest": null, "kinetic_energy_and_motion": "Te 75%, Ga 25%"}, {"frequency_cm-1": 44, "symmetry": "A″", "area_percent_of_strongest": null, "kinetic_energy_and_motion": "Te 93%"}, {"frequency_cm-1": 45, "symmetry": "A′", "area_percent_of_strongest": null, "kinetic_energy_and_motion": "Te 82%, Ga 18%"}, {"frequency_cm-1": 46, "symmetry": "A″", "area_percent_of_strongest": null, "kinetic_energy_and_motion": "Te 84%, Ga 16%"}, {"frequency_cm-1": 46, "symmetry": "A′", "area_percent_of_strongest": null, "kinetic_energy_and_motion": "Te 86%"}, {"frequency_cm-1": 49, "symmetry": "A′", "area_percent_of_strongest": null, "kinetic_energy_and_motion": "Te 76%, Ga 24%"}, {"frequency_cm-1": 52, "symmetry": "A″", "area_percent_of_strongest": 23, "kinetic_energy_and_motion": "Te 75%, Ga 25%"}, {"frequency_cm-1": 53, "symmetry": "A′", "area_percent_of_strongest": "<1", "kinetic_energy_and_motion": "Te 99%"}, {"frequency_cm-1": 67, "symmetry": "A″", "area_percent_of_strongest": 5, "kinetic_energy_and_motion": "Te 64%, Ga 36%"}, {"frequency_cm-1": 67, "symmetry": "A′", "area_percent_of_strongest": "<1", "kinetic_energy_and_motion": "Te 63%, Ga 37%"}, {"frequency_cm-1": 72, "symmetry": "A″", "area_percent_of_strongest": 9, "kinetic_energy_and_motion": "Te 99%"}, {"frequency_cm-1": 83, "symmetry": "A′", "area_percent_of_strongest": 6, "kinetic_energy_and_motion": "Te 73%, Ga 27%"}, {"frequency_cm-1": 84, "symmetry": "A″", "area_percent_of_strongest": 1, "kinetic_energy_and_motion": "Te 74%, Ga 26%"}, {"frequency_cm-1": 89, "symmetry": "A′", "area_percent_of_strongest": 1, "kinetic_energy_and_motion": "Te 96%"}, {"frequency_cm-1": 90, "symmetry": "A″", "area_percent_of_strongest": "<1", "kinetic_energy_and_motion": "Te 96%"}, {"frequency_cm-1": 99, "symmetry": "A″", "area_percent_of_strongest": "<1", "kinetic_energy_and_motion": "Te 100%"}, {"frequency_cm-1": 102, "symmetry": "A′", "area_percent_of_strongest": 39, "kinetic_energy_and_motion": "Te 100%"}, {"frequency_cm-1": 115, "symmetry": "A″", "area_percent_of_strongest": 22, "kinetic_energy_and_motion": "Te 97%"}, {"frequency_cm-1": 116, "symmetry": "A′", "area_percent_of_strongest": 100, "kinetic_energy_and_motion": "Te 98%"}, {"frequency_cm-1": 118, "symmetry": "A′", "area_percent_of_strongest": 35, "kinetic_energy_and_motion": "Te 92%"}, {"frequency_cm-1": 120, "symmetry": "A″", "area_percent_of_strongest": 10, "kinetic_energy_and_motion": "Te 94%"}, {"frequency_cm-1": 137, "symmetry": "A′", "area_percent_of_strongest": 70, "kinetic_energy_and_motion": "Te 98%"}, {"frequency_cm-1": 137, "symmetry": "A″", "area_percent_of_strongest": 4, "kinetic_energy_and_motion": "Te 98%"}, {"frequency_cm-1": 143, "symmetry": "A′", "area_percent_of_strongest": 4, "kinetic_energy_and_motion": "Te 98%"}, {"frequency_cm-1": 149, "symmetry": "A″", "area_percent_of_strongest": "<1", "kinetic_energy_and_motion": "Te 96%"}, {"frequency_cm-1": 160, "symmetry": "A″", "area_percent_of_strongest": 1, "kinetic_energy_and_motion": "Ga 67%, Te 33%; stretches Ga–Te"}, {"frequency_cm-1": 160, "symmetry": "A′", "area_percent_of_strongest": 27, "kinetic_energy_and_motion": "Ga 65%, Te 35%; stretches Ga–Te"}, {"frequency_cm-1": 165, "symmetry": "A″", "area_percent_of_strongest": "<1", "kinetic_energy_and_motion": "Ga 63%, Te 37%; stretches Ga–Te"}, {"frequency_cm-1": 165, "symmetry": "A′", "area_percent_of_strongest": "<1", "kinetic_energy_and_motion": "Ga 63%, Te 37%; stretches Ga–Te"}, {"frequency_cm-1": 168, "symmetry": "A′", "area_percent_of_strongest": "<1", "kinetic_energy_and_motion": "Ga 63%, Te 37%; stretches Ga–Te"}, {"frequency_cm-1": 168, "symmetry": "A″", "area_percent_of_strongest": 4, "kinetic_energy_and_motion": "Ga 63%, Te 37%; stretches Ga–Te"}, {"frequency_cm-1": 203, "symmetry": "A′", "area_percent_of_strongest": "<1", "kinetic_energy_and_motion": "Ga 64%, Te 36%; stretches Ga–Te"}, {"frequency_cm-1": 207, "symmetry": "A″", "area_percent_of_strongest": "<1", "kinetic_energy_and_motion": "Ga 63%, Te 37%; stretches Ga–Te"}, {"frequency_cm-1": 233, "symmetry": "A″", "area_percent_of_strongest": "<1", "kinetic_energy_and_motion": "Ga 71%, Te 29%; stretches Ga–Te"}, {"frequency_cm-1": 233, "symmetry": "A′", "area_percent_of_strongest": 2, "kinetic_energy_and_motion": "Ga 71%, Te 29%; stretches Ga–Te"}, {"frequency_cm-1": 250, "symmetry": "A″", "area_percent_of_strongest": 6, "kinetic_energy_and_motion": "Ga 78%, Te 22%; stretches Ga–Te"}, {"frequency_cm-1": 250, "symmetry": "A′", "area_percent_of_strongest": 19, "kinetic_energy_and_motion": "Ga 79%, Te 21%; stretches Ga–Te"}], "optical_modes_by_where_symmetry_allows_them": {"Raman and infrared": "19A′ + 20A″"}, "mean_electronic_permittivity": 13.03}, "structure": {"cell": {"a": 4.163, "b": 16.073, "c": 13.542, "beta": 90.15}, "sites": [["Ga", "4a", 0, 0.0042, 0], ["Ga", "4a", 0.0011, 0.3869, 0.6572], ["Te", "4a", 0.0011, 0.3083, 0.0809], ["Te", "4a", 0.001, 0.2391, 0.731], ["Te", "4a", 0.0014, 0.0139, 0.1981], ["Te", "4a", 0.4987, 0.3558, 0.9294], ["Te", "4a", 0.4996, 0.1031, 0.9584]], "relaxed_in": "r²SCAN+rVV10", "starting_structure": "a calculated one from the Open Quantum Materials Database"}, "ground_state": {"method": "r²SCAN+rVV10", "program": "dft", "energy_above_hull_meV_per_atom": 8, "magnetic_order": "none"}, "notes_on_the_results": {"notes": ["Its lines under 50 cm⁻¹ aren't counted among the strongest, in the shares or in the efficiencies. They lie close to the laser's own line, and their areas go nearly as the inverse square of an unsure frequency. As calculated, and in percent of the strongest line above 50 cm⁻¹, those areas are 12 at 17, 68 at 21, under 1 at 36, 5 at 44, 7 at 45, 1 at 46, 12 at 46 and 12 at 49 cm⁻¹.", "The line at 137 cm⁻¹ is 70% as strong as the strongest, so the calculation's error could make them change places.", "A spectrum might not resolve the strongest and the lines at 115.2 and 118.1 cm⁻¹. As one line, they would have an efficiency of 69030 × 10⁻⁹ per cm and steradian, but only vibrations that symmetry makes equal count as one line here.", "In the vibration at 116 cm⁻¹, with the largest move of an atom taken as 0.1 Å, the first-order changes of length include −0.01 to +0.03 Å for Ga–Te (2.57 to 2.70 Å long, and changing most at 2.69) and −0.08 to −0.06 Å for Te–Te (3.00 to 3.02 Å long, and changing most at 3.02).", "For the three strongest lines above 50 cm⁻¹, the sites with at least 15% of the kinetic energy are: Te4 (52%) and Te2 (43%) in the A′ line at 116 cm⁻¹; Te5 (38%) and Te3 (35%) in the A′ line at 137 cm⁻¹; Te2 (54%) and Te4 (46%) in the A′ line at 102 cm⁻¹. An element's sites are numbered in the structure's order.", "With a least direct gap of only 1.02 eV in r²SCAN+rVV10, the Raman strengths are rough, and in our test a gap of 1.2 eV gave ZnO the wrong strongest line. They grow fast as a gap narrows, so any error in the gap shows in them, and a laser of 2.33 eV that is near the real gap, or above it, gives other strengths, by resonance.", "The lowest frequency is too near zero to tell whether the crystal would distort, since for such a vibration a real one under 20 cm⁻¹ can't be told from an imaginary one.", "The remaining notes are on the crystal's structure and ground state.", "The crystal's structure is within 0.1 Å of space group Cmc2_1.", "The crystal lies 8 meV per atom above another structure of this formula, one from the Materials Project in space group I4/m."]}, "run_times": {"this_property": ["r²SCAN+rVV10 finite-difference Γ-point phonons with their ground state (14 atoms, 81 k-points): 11 min on 16 vCPUs (Intel Xeon).", "r²SCAN DFPT permittivity and Born charges with their ground state (14 atoms, 81 k-points, 144-point k-mesh for the density and further k-points of its own for the field's response): 4.2 min on 16 vCPUs (AMD EPYC).", "r²SCAN DFPT Raman tensors and χ⁽²⁾ with their ground state (14 atoms, 24 k-points, 192-point k-mesh for the density and further k-points of its own for the field's response): 65 min on 16 vCPUs (Intel Xeon).", "Together these used 22 vCPU-hours."]}}